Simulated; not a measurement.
{"formula": "Sr7Zr(BO3)6", "space_group": "R-3", "property": "relaxed structure and formation energy", "method": {"name": "r²SCAN", "program": "dft", "known_error": "On oxides and halides in our tests, it missed measured formation enthalpies by 0.07 eV per atom and volumes by 1% on average. Its competing phases and elements may have used any of our builds. Put on one zero, their energies agreed within 0.13 meV per atom in nine of ten, but about one magnetic run in fifty ended in another state."}, "notes": ["A learned potential took the relaxation's first steps, and DFT finished it. No distortion of lower symmetry was looked for, except any that an order of spins or orbitals brings, so the crystal may be unstable against one.", "The hull is built from a list of measured and predicted phases of these elements, in the same method. Most of those were relaxed by a learned potential and then loosely by DFT, which in a few left the potential's cell as it was.", "In our tests the cohesive energies of 22 transition metals missed by 0.4 eV per atom on average, and a compound carries its elements' errors in proportion.", "A label such as Sr1 counts that element's sites, in the structure's order.", "Our list of phases has no other structure of this formula, so none was compared.", "The gap in r²SCAN is typically 20 to 30% too narrow, by our tests."], "values": {"formation_energy_eV_per_atom": -3.122, "energy_above_hull_meV_per_atom": 0, "cohesive_energy_eV_per_atom": 6.45, "band_gap_eV": 4.68, "gap_is_direct": false, "least_direct_gap_eV": 4.72, "density_g_per_cm3": 4.11, "volume_Å3_per_atom": 13.34, "magnetic_order": "none", "dimensions_of_bonding": 3, "is_polar": false, "nearest_neighbours_Å": {"B–O": 1.36, "Zr–O": 2.08, "Sr–O": 2.48}, "neighbours": {"Sr1": "6 O at 2.52 Å [SrO₆ octahedron]", "Sr2": "8 O at 2.48 to 2.93 Å [1 more O at 3.29 Å]", "Zr": "6 O at 2.08 Å [ZrO₆ octahedron, angles 85 to 95°]", "B": "3 O (2 at 1.36 and 1 at 1.41 Å)", "O1 and O3": "1 B at 1.36 Å and 3 Sr at 2.48 to 2.68 Å", "O2": "1 B at 1.41 Å, 1 Zr at 2.08 Å (B–O–Zr 141°) and 3 Sr (1 at 2.78, 1 at 2.89 and 1 at 2.93 Å)"}, "shortest_distances_of_other_pairs_Å": {"Sr–B": 3.0, "Sr–Zr": 3.55, "Sr–Sr": 3.85}, "lowest_mixture_of_other_formulas": [{"formula": "Sr3(BO3)2", "space_group": "R-3c", "share_of_atoms": 0.688, "formation_energy_eV_per_atom": -3.097, "structure_is_from": "the Materials Project"}, {"formula": "SrZr(BO3)2", "space_group": "R-3", "share_of_atoms": 0.312, "formation_energy_eV_per_atom": -3.171, "structure_is_from": "OQMD"}], "energy_above_that_mixture_meV_per_atom": -1}, "structure": {"cell": {"a": 12.511, "c": 9.448}, "sites": [["Sr", "3a", 0, 0, 0], ["Sr", "18f", 0.0415, 0.4618, 0.3177], ["Zr", "3b", 0, 0, 0.5], ["B", "18f", 0.055, 0.1997, 0.2426], ["O", "18f", 0.0093, 0.7441, 0.7973], ["O", "18f", 0.0423, 0.1575, 0.3837], ["O", "18f", 0.0501, 0.8678, 0.1564]], "relaxed_in": "r²SCAN", "before_relaxation": {"source": "a calculated one from the Materials Cloud three-dimensional crystals database, as copied in the data set Massive Atomic Diversity", "space_group": "R-3", "cell": {"a": 12.461, "c": 9.453}, "sites": [["Sr", "3a", 0, 0, 0], ["Sr", "18f", 0.0433, 0.4596, 0.3215], ["Zr", "3b", 0, 0, 0.5], ["B", "18f", 0.0535, 0.2001, 0.2426], ["O", "18f", 0.0154, 0.7462, 0.7925], ["O", "18f", 0.0455, 0.1579, 0.3833], ["O", "18f", 0.0545, 0.8694, 0.1524]]}}, "notes_on_the_results": {"notes": ["Through its 6 O, Sr1 shares corners with 12 Sr (Sr–O–Sr 111 to 129°) and 6 B. Through its 8 O, Sr2 shares a face with 1 Zr, edges with 5 Sr and 2 B, and corners with 6 Sr and 4 B. Through its 6 O, Zr shares faces with 6 Sr, and corners with 6 B. Through its 3 O, B shares edges with 2 Sr, and corners with 5 Sr and 1 Zr.", "The formation energy is relative to fcc Sr (ferromagnetic in r²SCAN, unlike the real metal; the moments lower that metal by about 8 meV per Sr atom), ω-Zr (lower in r²SCAN than its usual form), α-rhombohedral B and O₂ molecules.", "No moments survive from a start with parallel spins.", "The band gap is indirect, from a point near k = (0.04, 0.54, 0.18) to Γ. The least direct gap lies at Γ. Here k is in the reciprocal axes of the conventional cell."]}, "run_times": {"relaxation_and_ground_state": ["The learned potential PET-MAD, first guess at the structure, which DFT may not use (32 atoms): 20 s on 4 vCPUs (Intel Xeon).", "r²SCAN single point, 2 runs (32 atoms): 7 s (3×3×3 k-mesh, spin-polarised) and 11 s (100 k-points) on 16 vCPUs (AMD EPYC).", "r²SCAN relaxation (32 atoms, 3×3×3 k-mesh, 7 steps): 10 s on 16 vCPUs (AMD EPYC).", "r²SCAN single point with band energies, 3 runs (32 atoms, 3×3×3 k-mesh): from 7 s (bands at 22 k-points) to 14 s (bands at 51 k-points) on 16 vCPUs (AMD EPYC), summing to 31 s.", "Together these used 17 vCPU-minutes."]}}